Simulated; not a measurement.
{"title": "HF replacing OH on (*O)₃Si(OH), on α-cristobalite SiO₂(101) with 4.9 single silanols per nm²", "sort": "exchange of an end group", "process": "chemical etching, by neutral molecules or atoms in a vacuum, with no ions, light or solvent", "equation": "(*O)₃Si(OH) + HF(g) → (*O)₃SiF + H₂O(g)", "notation": "A star marks an atom that is bound to the rest of the solid, a dot a dangling bond, and (g) one molecule or atom in the gas.", "surface": "α-cristobalite SiO₂(101) with 4.9 single silanols per nm².", "molecules": ["HF, hydrogen fluoride"], "series": [{"series": "A molecule breaks one of a surface atom's bonds (the proton's relay: none; the surface: α-cristobalite SiO₂(101) with 4.9 single silanols per nm²; the site: 1; the bond: to OH; the atom's end groups: (OH); the atom's bonds to the solid: 3)", "what_changes": "the etchant", "here": "HF"}, {"series": "A molecule breaks one of a surface atom's bonds (the etchant: HF; the surface: α-cristobalite SiO₂(101) with 4.9 single silanols per nm²; the site: 1; the bond: to OH; the atom's end groups: (OH); the atom's bonds to the solid: 3)", "what_changes": "the proton's relay", "here": "none"}, {"series": "A molecule breaks one of a surface atom's bonds (the etchant: HF; the proton's relay: none; the surface: α-cristobalite SiO₂(101) with 4.9 single silanols per nm²; the site: 1; the atom's bonds to the solid: 3; the kind of bond: an end group's)", "what_changes": "the atom's end groups", "here": "(OH), bond to OH"}, {"series": "A molecule breaks one of a surface atom's bonds (the etchant: HF; the proton's relay: none; the surface: α-cristobalite SiO₂(101) with 4.9 single silanols per nm²; the site: 1; the bond: to OH; the atom's end groups: (OH); the atom's bonds to the solid: 3)", "what_changes": "the reacting element", "here": "Si"}, {"series": "A molecule breaks one of a surface atom's bonds (the etchant: HF; the proton's relay: none; the atom's end groups: (OH); the atom's bonds to the solid: 3; the kind of bond: an end group's)", "what_changes": "the surface and its site", "here": "α-cristobalite SiO₂(101) with 4.9 single silanols per nm²; site 1; (*O)₃Si(OH); bond to OH"}], "method": {"slab": "The slab was cut from the bulk crystal, with two sheets of tetrahedra. Its lowest layers are held at the bulk's places, and their cut bonds are capped with H. Its top was annealed with the learned potential PET-MAD-S 1.6, and r²SCAN+rVV10 then chose among several forms. For this record DFT relaxed all but the 40 held atoms of the slab's 112 (Si₃₂H₁₆O₆₄), in a periodic cell of 12.86 by 12.86 Å at 99° (1.63 nm²) that is 22.5 Å high.", "dft": "Plane-wave PAW DFT, with a cutoff of 570 eV (around which the plane waves fade out), the Γ point alone, Gaussian smearing of 0.01 eV and a dipole correction. Each gas is one molecule in a box, at the same cutoff. Structures were converged on r²SCAN+rVV10's own forces, to 0.03 eV/Å unless a doubt says otherwise, by our optimiser, in which a learned potential only chooses the next point. Each energy is then a single point with a search for lower electronic states, magnetic ones included. The values in HSE06-D3(BJ), rev-vdW-DF2, RPBE and ωB97M-V are such single points on r²SCAN+rVV10's structures, and not those methods' own minima or saddles. RPBE has no dispersion term, so can put a state that dispersion binds, as it does a large adsorbed molecule, far too high.", "search": "Paths were searched with the potential PET-MAD (PET-MAD-S 1.6, learned from r²SCAN without spin), with D3(BJ) added. From 1 choice of reacting atoms it relaxed 157 poses with the bonds half made, tried to climb from 7 of them to saddles, and drove the bonds from 16 other starts, and found 18 paths, repeats included. 3 of the lowest paths were then tried in DFT. The record gives one that runs downhill from the gas if there is one, and otherwise the lowest, preferring those without side reactions. Each saddle has a negative curvature in DFT, and was followed down on both sides. A lower path, or another reaction altogether, may exist. Any barrier between the gas and the path's start wasn't searched for in DFT. Beside those counts, a second search from 22 new starts, with another learned potential, offered DFT one further path. The path that is given came from it. The lowest product was also sought by a second search, from new starts.", "clusters": "A value “on a cluster” is the slab's in ωB97M-V, plus the named method's less ωB97M-V's on H5FO4Si, which is cut from each structure around the reacting atoms, with H on its 3 cut bonds. A gas is its own cluster. Those runs are the DFT code's, all-electron and scalar-relativistic, with the functionals in x2c-TZVPPall with added diffuse functions, and with no counterpoise correction. CCSD(T) is on restricted Hartree–Fock orbitals, with a frozen core and frozen natural orbitals, in x2c-TZVPPall, and MP2 adds the step to x2c-QZVPPall with diffuse functions, without extrapolating. Whatever the cluster leaves out, such as most of a molecule's binding by dispersion, stays the hybrid's. As a test of the cut, the change from r²SCAN+rVV10 to ωB97M-V in the barrier differs by 0.03 eV between cluster and slab, or 2% of that value. The lowest product has a cluster of its own, around its reacting atoms and any other changed bonds, which is cut from the surface before the step too. No test of that cut is given.", "zero_point_terms": "They are harmonic, from the vibrations of 8 atoms at and around the reacting bonds, with all the others held.", "warnings": "The optimiser's points go through the program's interface for dynamics, which can warn of a trajectory's energy whenever the search jumps to an unrelated structure. A real change of electronic state at a given structure shows against its single point, and is then listed as a doubt."}, "known_errors": ["Where 17 saddles from the same search were set against experiments, mostly for small molecules on silicon and metals, r²SCAN+rVV10's energy from the gas was off by 0.38 eV on average (70% of their mean size), and too low in 16. Against seven measured activation energies of eliminations from silanes, halodisilanes and germanes in the gas, r²SCAN+rVV10 with zero-point terms was off by 0.18 eV on average (8%), and missed our mark on the changes between like reactions (0.28 eV off, or about 100% of their mean size). On those molecules ωB97M-V (7%) and CCSD(T) (5%) met our marks. The highest step of one atom's removal didn't predict the measured activation energies of eight whole etches of Si and SiO₂, and missed our mark. Three of those, all by halogens or their atoms, had a stage for which no path to a stable product was found, and the other five were off by 0.8 eV on average (about 80%).", "In a random 44 steps with a whole barrier, a harder search from another seed moved that by a mean 0.04 eV (3%), and lowered no highest saddle by over 0.05 eV, but in two it found only a barrier 0.3 or 0.5 eV (5 or 48%) higher. Of eight with a partial or stray path, it lowered one by 1.05 eV (75% of those barriers' mean). Of 11 with no barrier, it gave a saddle in one. ", "Energies are electronic ones, extrapolated to no smearing, with no zero-point, thermal or entropy terms and no spin–orbit coupling. They hold for this slab and coverage, and the slab's size wasn't varied for this case."], "reacting_bonds": {"mechanism_searched": "The reacting Si atom gains F, and the O atom from which it parts gains H.", "site_and_mechanism": "directly", "bonds_to_form": ["Si81–F113", "O105–H114"], "bonds_to_break": ["F113–H114", "Si81–O105"]}, "outcome": "One saddle was found on the path.", "values": [{"quantity": "barrier", "definition": "The energy of the saddle less that of the path's start.", "eV": {"r²SCAN+rVV10": 1.22, "CCSD(T) on a cluster": 1.37, "HSE06-D3(BJ)": 1.3, "rev-vdW-DF2": 1.18, "RPBE": 1.3, "ωB97M-V": 1.26}, "agreement": "The slab's 4 methods with dispersion span 0.12 eV, or 10% of r²SCAN+rVV10's value.", "zero_point_term_to_add_eV": {"r²SCAN+rVV10": -0.08}}, {"quantity": "saddle's energy from the gas", "definition": "The energy of the saddle less that of the reactants apart. It's negative where the saddle lies below the gas's level.", "eV": {"r²SCAN+rVV10": 0.52, "CCSD(T) on a cluster": 0.79, "HSE06-D3(BJ)": 0.64, "rev-vdW-DF2": 0.55, "RPBE": 0.9, "ωB97M-V": 0.66}, "agreement": "The slab's 4 methods with dispersion agree on the sign, and span 0.14 eV, or 27% of r²SCAN+rVV10's value. RPBE, without dispersion, has the same sign as r²SCAN+rVV10.", "zero_point_term_to_add_eV": {"r²SCAN+rVV10": 0.01}}, {"quantity": "reverse barrier", "definition": "The energy of the saddle less that of the path's end.", "eV": {"r²SCAN+rVV10": 1.15, "CCSD(T) on a cluster": 1.39, "HSE06-D3(BJ)": 1.23, "rev-vdW-DF2": 1.08, "RPBE": 1.34, "ωB97M-V": 1.24}, "agreement": "The slab's 4 methods with dispersion span 0.16 eV, or 14% of r²SCAN+rVV10's value.", "zero_point_term_to_add_eV": {"r²SCAN+rVV10": -0.09}}, {"quantity": "adsorption energy", "definition": "The energy of the path's start less that of the reactants apart. It's negative where the gas binds, before it reacts. Only places near the reacting sites were searched.", "eV": {"r²SCAN+rVV10": -0.7, "CCSD(T) on a cluster": -0.58, "HSE06-D3(BJ)": -0.65, "rev-vdW-DF2": -0.63, "RPBE": -0.4, "ωB97M-V": -0.6}, "agreement": "The slab's 4 methods with dispersion agree on the sign, and span 0.10 eV, or 14% of r²SCAN+rVV10's value. RPBE, without dispersion, has the same sign as r²SCAN+rVV10.", "zero_point_term_to_add_eV": {"r²SCAN+rVV10": 0.09}}, {"quantity": "reaction energy", "definition": "The energy of the products apart less that of the reactants apart. It's negative where the step releases energy. The surface after was relaxed from this path's end, and may not be in its lowest form.", "eV": {"r²SCAN+rVV10": -0.24, "CCSD(T) on a cluster": -0.23, "HSE06-D3(BJ)": -0.23, "rev-vdW-DF2": -0.2, "RPBE": -0.38, "ωB97M-V": -0.22}, "agreement": "The slab's 4 methods with dispersion agree on the sign, and span 0.04 eV, or 17% of r²SCAN+rVV10's value. RPBE, without dispersion, has the same sign as r²SCAN+rVV10.", "zero_point_term_to_add_eV": {"r²SCAN+rVV10": 0.02}}, {"quantity": "reaction energy to the lowest product found", "definition": "The same equation's energy, to the lowest product of a separate search over sites and conformers, which a learned potential proposed and DFT relaxed. No path to that product was calculated. This case's series take this value. Its route or site: directly. In it Si81 is bonded to F113, O85, O57 and O78; F113 is bonded to Si81.", "eV": {"r²SCAN+rVV10": -0.34, "CCSD(T) on a cluster": -0.33, "HSE06-D3(BJ)": -0.32, "rev-vdW-DF2": -0.3, "RPBE": -0.43, "ωB97M-V": -0.31}, "agreement": "The slab's 4 methods with dispersion agree on the sign, and span 0.04 eV, or 12% of r²SCAN+rVV10's value. RPBE, without dispersion, has the same sign as r²SCAN+rVV10."}, {"quantity": "reaction energy before anything leaves", "definition": "The energy of the path's end less that of the reactants apart.", "eV": {"r²SCAN+rVV10": -0.63, "CCSD(T) on a cluster": -0.59, "HSE06-D3(BJ)": -0.58, "rev-vdW-DF2": -0.53, "RPBE": -0.44, "ωB97M-V": -0.58}, "agreement": "The slab's 4 methods with dispersion agree on the sign, and span 0.10 eV, or 16% of r²SCAN+rVV10's value. RPBE, without dispersion, has the same sign as r²SCAN+rVV10.", "zero_point_term_to_add_eV": {"r²SCAN+rVV10": 0.1}}, {"quantity": "desorption energy of what leaves", "definition": "The energy of the products apart less that of the path's end. It includes the surface's relaxation afterwards, and no barrier to it was searched for.", "eV": {"r²SCAN+rVV10": 0.38, "CCSD(T) on a cluster": 0.36, "HSE06-D3(BJ)": 0.35, "rev-vdW-DF2": 0.32, "RPBE": 0.07, "ωB97M-V": 0.36}, "agreement": "The slab's 4 methods with dispersion agree on the sign, and span 0.06 eV, or 16% of r²SCAN+rVV10's value. RPBE, without dispersion, has the same sign as r²SCAN+rVV10.", "zero_point_term_to_add_eV": {"r²SCAN+rVV10": -0.09}}], "rate_constants": {"about": "log₁₀ of rates in s⁻¹ over one saddle at one site, by harmonic transition-state theory. Each takes its method's energies, and r²SCAN+rVV10's quantum vibrations of the atoms that the zero-point terms cover, with those under 50 cm⁻¹ raised to that. The spread is that of the methods with dispersion. It isn't the whole error, since tunnelling, other paths, anharmonic motion and the other atoms' entropy are left out. None is given where a barrier is too low for the theory, or from a molecule that the method binds by under 3kT. They haven't been checked against measurements, and aren't rates of growth or etching.", "tables": [{"of": "From the gas over the saddle. It's for a free site and an ideal gas at 1 Torr, and holds while adsorbed molecules mostly desorb again. None is given where they would mostly fill the site.", "rates": [{"celsius": 25, "log10_per_second": {"r²SCAN+rVV10": null, "CCSD(T) on a cluster": -10.8, "HSE06-D3(BJ)": -8.3, "rev-vdW-DF2": -6.8, "RPBE": -12.6, "ωB97M-V": -8.6}}, {"celsius": 250, "log10_per_second": {"r²SCAN+rVV10": -2.6, "CCSD(T) on a cluster": -5.2, "HSE06-D3(BJ)": -3.8, "rev-vdW-DF2": -2.9, "RPBE": -6.2, "ωB97M-V": -3.9}, "spread_in_decades": 2.6}, {"celsius": 600, "log10_per_second": {"r²SCAN+rVV10": -0.6, "CCSD(T) on a cluster": -2.2, "HSE06-D3(BJ)": -1.3, "rev-vdW-DF2": -0.8, "RPBE": -2.8, "ωB97M-V": -1.4}, "spread_in_decades": 1.6}]}, {"of": "From the path's start over the saddle. The molecule can desorb instead, so this doesn't rank gases by how readily they react.", "rates": [{"celsius": 25, "log10_per_second": {"r²SCAN+rVV10": -6.8, "CCSD(T) on a cluster": -9.5, "HSE06-D3(BJ)": -8.2, "rev-vdW-DF2": -6.3, "RPBE": -8.2, "ωB97M-V": -7.6}, "spread_in_decades": 3.2}, {"celsius": 250, "log10_per_second": {"r²SCAN+rVV10": 1.5, "CCSD(T) on a cluster": 0.0, "HSE06-D3(BJ)": 0.7, "rev-vdW-DF2": 1.8, "RPBE": 0.7, "ωB97M-V": 1.0}, "spread_in_decades": 1.8}, {"celsius": 600, "log10_per_second": {"r²SCAN+rVV10": 5.9, "CCSD(T) on a cluster": 5.0, "HSE06-D3(BJ)": 5.4, "rev-vdW-DF2": 6.1, "RPBE": 5.4, "ωB97M-V": 5.6}, "spread_in_decades": 1.1}]}, {"of": "Backwards from the path's end over the saddle. The molecule can desorb instead, so this doesn't rank gases by how readily they react.", "rates": [{"celsius": 25, "log10_per_second": {"r²SCAN+rVV10": -6.1, "CCSD(T) on a cluster": -10.2, "HSE06-D3(BJ)": -7.5, "rev-vdW-DF2": -5.0, "RPBE": null, "ωB97M-V": -7.7}, "spread_in_decades": 5.2}, {"celsius": 250, "log10_per_second": {"r²SCAN+rVV10": 1.4, "CCSD(T) on a cluster": -0.9, "HSE06-D3(BJ)": 0.6, "rev-vdW-DF2": 2.0, "RPBE": null, "ωB97M-V": 0.5}, "spread_in_decades": 2.9}, {"celsius": 600, "log10_per_second": {"r²SCAN+rVV10": 5.3, "CCSD(T) on a cluster": 4.0, "HSE06-D3(BJ)": 4.9, "rev-vdW-DF2": 5.7, "RPBE": null, "ωB97M-V": 4.8}, "spread_in_decades": 1.7}]}]}, "notes": ["Where two minima follow each other on the path, the saddle between them wasn't located. They can differ in conformation or in bonding.", "Si81–O105 parted between intermediate 1 and the path's end, along a rough scan that rose by 0.03 eV at most and stayed below the highest saddle."], "states": {"about": "All of these are r²SCAN+rVV10's, unless a key names another method. An atom's number is its place in the cell, and a bonded neighbour is any atom within about 1.3 times the sum of the covalent radii, which at a saddle can be a mere contact. Energies count from the surface before the step, with any arriving gas far away. An imaginary wavenumber is from DFT's curvature along a direction that the optimiser's model gave, so its size is a lower limit. Stiff vibrations are the harmonic ones above 1300 cm⁻¹, of the atoms around the reacting bonds alone. A slab's gap and edges are those of the whole thin slab at its k-points, surface states and underside included, so they aren't the material's own. Where a molecule has no bound empty level, its LUMO is a state of its box. The dipole is the whole cell's, and is positive where its positive end is on top.", "in_order": [{"state": "the surface before the step", "is": "a minimum", "lengths_Å": {"Si81–O105": 1.63}, "stiff_vibrations_per_cm": [3801], "bonded_neighbours_Å": {"Si81": "O85 1.62, O78 1.62, O57 1.62, O105 1.63", "O105": "H109 0.96, Si81 1.63"}, "bader_charges_e": {"Si81": 3.35, "O105": -1.45}, "gap_eV": {"r²SCAN+rVV10": 6.72, "HSE06-D3(BJ)": 7.77}, "band_edges_from_the_vacuum_eV": {"r²SCAN+rVV10": {"highest_filled": -8.31, "lowest_empty": -1.59}, "HSE06-D3(BJ)": {"highest_filled": -9.17, "lowest_empty": -1.4}}, "dipole_e_Å": -0.08}, {"state": "the arriving gas", "is": "a molecule of HF", "lengths_Å": {"F113–H114": 0.92}, "stiff_vibrations_per_cm": [4095], "bonded_neighbours_Å": {"F113": "H114 0.92", "H114": "F113 0.92"}, "bader_charges_e": {"F113": -0.72, "H114": 0.72}, "homo_lumo_gap_eV": {"r²SCAN+rVV10": 9.73, "HSE06-D3(BJ)": 10.74}}, {"state": "the path's start", "is": "a minimum", "energy_eV": -0.7, "lengths_Å": {"Si81–F113": 3.45, "O105–H114": 1.53, "F113–H114": 0.97, "Si81–O105": 1.65}, "stiff_vibrations_per_cm": [3008, 3756], "bonded_neighbours_Å": {"Si81": "O85 1.61, O57 1.61, O78 1.61, O105 1.65", "O105": "H109 0.97, Si81 1.65", "F113": "H114 0.97", "H114": "F113 0.97"}, "bader_charges_e": {"Si81": 3.35, "O105": -1.44, "F113": -0.78, "H114": 0.74, "sum over the atoms from the gas": -0.04}, "gap_eV": {"r²SCAN+rVV10": 6.61, "HSE06-D3(BJ)": 7.71}, "dipole_e_Å": -0.11}, {"state": "the saddle", "is": "a saddle", "energy_eV": 0.52, "lengths_Å": {"Si81–F113": 1.99, "O105–H114": 1.13, "F113–H114": 1.23, "Si81–O105": 1.73}, "angles_deg": {"H114–F113–Si81": 74, "O105–Si81–F113": 69, "F113–H114–O105": 128, "Si81–O105–H114": 88}, "imaginary_wavenumber_per_cm": 746, "stiff_vibrations_per_cm": [2118, 3400], "bonded_neighbours_Å": {"Si81": "O85 1.62, O78 1.62, O57 1.67, O105 1.73, F113 1.99", "O105": "H109 0.98, H114 1.13, Si81 1.73", "F113": "H114 1.23, Si81 1.99", "H114": "O105 1.13, F113 1.23"}, "bader_charges_e": {"Si81": 3.37, "O105": -1.43, "F113": -0.8, "H114": 0.69}, "gap_eV": {"r²SCAN+rVV10": 6.59, "HSE06-D3(BJ)": 7.61}, "dipole_e_Å": 0.16}, {"state": "intermediate 1", "is": "a minimum", "energy_eV": -0.04, "lengths_Å": {"Si81–F113": 1.66, "O105–H114": 0.96, "F113–H114": 2.07, "Si81–O105": 1.87}}, {"state": "the path's end", "is": "a minimum", "energy_eV": -0.63, "lengths_Å": {"Si81–F113": 1.57, "O105–H114": 0.96, "F113–H114": 3.49, "Si81–O105": 5.11}, "stiff_vibrations_per_cm": [1654, 3734, 3828], "bonded_neighbours_Å": {"Si81": "F113 1.57, O85 1.61, O78 1.61, O57 1.61", "O105": "H114 0.96, H109 0.97", "F113": "Si81 1.57", "H114": "O105 0.96"}, "bader_charges_e": {"Si81": 3.37, "O105": -1.19, "F113": -0.86, "H114": 0.58}, "gap_eV": {"r²SCAN+rVV10": 5.15, "HSE06-D3(BJ)": 6.28}, "dipole_e_Å": -0.07}, {"state": "the surface after the step", "is": "a minimum", "lengths_Å": {"Si81–F113": 1.57}, "bonded_neighbours_Å": {"Si81": "F113 1.57, O85 1.61, O78 1.61, O57 1.61", "F113": "Si81 1.57"}, "bader_charges_e": {"Si81": 3.37, "F113": -0.86}, "gap_eV": {"r²SCAN+rVV10": 6.63, "HSE06-D3(BJ)": 7.66}, "band_edges_from_the_vacuum_eV": {"r²SCAN+rVV10": {"highest_filled": -8.04, "lowest_empty": -1.41}, "HSE06-D3(BJ)": {"highest_filled": -8.96, "lowest_empty": -1.3}}, "dipole_e_Å": 0.07}, {"state": "the leaving gas", "is": "a molecule of H₂O", "lengths_Å": {"O105–H114": 0.96}, "stiff_vibrations_per_cm": [1643, 3813, 3914], "bonded_neighbours_Å": {"O105": "H109 0.96, H114 0.96", "H114": "O105 0.96"}, "bader_charges_e": {"O105": -1.14, "H114": 0.57}, "homo_lumo_gap_eV": {"r²SCAN+rVV10": 7.22, "HSE06-D3(BJ)": 7.97}}]}, "structures": {"about": "Positions in Å of the reacting groups and the atoms that hold them, with the vacuum along +z. The minima and saddles are r²SCAN+rVV10's. The slab is periodic in its plane, so two bonded atoms may be printed a cell apart.", "the path's start": "O57 5.27 11.11 11.65; O78 3.79 13.17 12.39; Si81 5.10 12.29 12.73; O85 6.38 13.25 12.83; O105 4.80 11.63 14.21; H109 4.91 10.68 14.31; F113 2.78 12.67 15.26; H114 3.61 12.27 14.93", "the saddle": "O57 5.27 11.18 11.65; O78 3.67 12.97 12.43; Si81 5.04 12.25 12.91; O85 6.35 13.19 12.85; O105 5.04 11.03 14.13; H109 4.90 10.06 14.04; F113 4.61 13.03 14.69; H114 4.70 11.82 14.86", "the path's end": "O57 5.28 11.16 11.65; O78 3.72 13.12 12.41; Si81 5.08 12.32 12.76; O85 6.33 13.32 12.83; O105 2.58 8.57 15.17; H109 3.51 8.52 14.91; F113 4.91 11.68 14.18; H114 2.33 9.48 15.00"}, "run_times": ["search for the step's paths with the learned potential PET-MAD and D3(BJ) (114 atoms): 2,853 s on 16 vCPUs (AMD EPYC).", "starts for a second search with the learned potential PET-MAD and D3(BJ) (114 atoms): 309 s on 8 vCPUs (AMD EPYC).", "searches for saddles and their ends with a learned potential, and not DFT (114 atoms): 64 s on one shared H100.", "single points on a second search's paths with the learned potential PET-MAD and D3(BJ) (114 atoms): 131 s on 4 vCPUs (AMD EPYC).", "r²SCAN+rVV10 relaxation, with the learned potential PET-MAD choosing the steps, 10 runs (111 to 114 atoms): 28 to 141 s each on 16 vCPUs (AMD EPYC).", "r²SCAN+rVV10 single point, with a search for lower electronic states, 14 runs (111 to 114 atoms): 44 to 206 s each on 16 vCPUs (AMD EPYC, Intel Xeon).", "r²SCAN+rVV10 relaxation of a molecule in the DFT code, with the learned potential PET-MAD choosing the steps, 2 runs (2 to 3 atoms): 11 to 25 s each on 8 vCPUs (AMD EPYC).", "r²SCAN+rVV10 single point of a molecule in the DFT code, with a search for lower electronic states, 2 runs (2 to 3 atoms): 17 to 27 s each on 8 vCPUs (AMD EPYC).", "r²SCAN+rVV10 search for saddles and their ends in the DFT code, with the learned potential PET-MAD choosing the steps (114 atoms): 1,030 s on 16 vCPUs (AMD EPYC).", "search for the lowest product with the learned potential PET-MAD and D3(BJ) (114 atoms): 264 s on 16 vCPUs (Intel Xeon).", "first guesses at the step's saddles with the learned potential PET-MAD and D3(BJ) (114 atoms): 340 s on 16 vCPUs (Intel Xeon).", "relaxations with a learned potential, and not DFT (111 atoms): 23 s on one shared H100.", "checks of the proposed structures with the learned potential PET-MAD and D3(BJ) (114 atoms): 29 s on 8 vCPUs (AMD EPYC).", "rev-vdW-DF2 single point, with a search for lower electronic states, 2 runs (111 to 112 atoms): 27 to 52 s each on 16 vCPUs (AMD EPYC).", "RPBE single point, with a search for lower electronic states, 2 runs (111 to 112 atoms): 22 to 31 s each on 16 vCPUs (AMD EPYC).", "HSE06-D3(BJ) single point, with a search for lower electronic states, 2 runs (111 to 112 atoms): 14 to 20 s each on one H200.", "ωB97M-V single point, with a search for lower electronic states, 2 runs (111 to 112 atoms): 23 to 32 s each on one H200.", "rev-vdW-DF2 single point of a molecule in the DFT code, with a search for lower electronic states, 2 runs (2 to 3 atoms): 9 to 20 s each on 8 vCPUs (AMD EPYC).", "RPBE single point of a molecule in the DFT code, with a search for lower electronic states, 2 runs (2 to 3 atoms): 6 to 12 s each on 8 vCPUs (AMD EPYC).", "HSE06-D3(BJ) single point of a molecule in the DFT code, with a search for lower electronic states, 2 runs (2 to 3 atoms): 12 to 21 s each on 8 vCPUs (AMD EPYC).", "ωB97M-V single point of a molecule in the DFT code, with a search for lower electronic states, 2 runs (2 to 3 atoms): 30 to 57 s each on 8 vCPUs (AMD EPYC).", "rev-vdW-DF2 single points on 4 structures in the DFT code, with a search for lower electronic states (114 atoms): 166 s on 16 vCPUs (AMD EPYC).", "RPBE single points on 4 structures in the DFT code, with a search for lower electronic states (114 atoms): 133 s on 16 vCPUs (AMD EPYC).", "HSE06-D3(BJ) single points on 4 structures in the DFT code, with a search for lower electronic states (114 atoms): 53 s on one H200.", "ωB97M-V single points on 4 structures in the DFT code, with a search for lower electronic states (114 atoms): 90 s on one H200.", "r²SCAN+rVV10 force constants by finite differences in the DFT code, 5 runs (111 to 114 atoms): 259 to 1,115 s each on 16 vCPUs (AMD EPYC, Intel Xeon).", "r²SCAN+rVV10 force constants by finite differences in the DFT code, 2 runs (2 to 3 atoms): 25 to 65 s each on 8 vCPUs (AMD EPYC).", "single points of a molecule or a capped cluster in HSE06-D3(BJ), ωB97M-V, r²SCAN+rVV10, in a triple-zeta basis, in the DFT code, 8 runs (2 to 11 atoms): 3 to 11 s each on 8 vCPUs (AMD EPYC, AMD EPYC 9755).", "CCSD(T) of a molecule or a capped cluster in a triple-zeta basis, with MP2 in a quadruple-zeta one, in the DFT code, 5 runs (2 to 9 atoms): 4 to 38 s each on 8 vCPUs (AMD EPYC, AMD EPYC 9755).", "CCSD(T) of a molecule or a capped cluster in a triple-zeta basis, with MP2 in a quadruple-zeta one, in the DFT code, 3 runs (11 atoms): 18 to 35 s each on 16 vCPUs (AMD EPYC, Intel Xeon)."]}